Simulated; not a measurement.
{"film": "amorphous In–Zn oxide (In:Zn = 1:2)", "defect": "one added H", "method": "Plane-wave PAW DFT in VASP 6.6.1, with the potentials In_d, Ga_d_GW, Zn, O and H, at 450 eV, in a periodic amorphous cell of about 72 metal atoms, made self-consistent at the one k-point (¼, ¼, ¼). Each run begins with a rough one in PBEsol, which in a charged cell gives a BRMIX warning, as it starts from neutral atoms. Every run is a single point at a structure that r²SCAN relaxed in our DFT code, in a cell that a learned potential had quenched. A defect's structure is a minimum from a search about one site. It needn't be the lowest there, nor its charge the stable one. The cell has one defect for about 100 O, and a uniform background cancels any charge. Its O are matched to the perfect film's by the least movement, which also names any vacant site, and a distance from the defect is from the nearest of that site and its H. r²SCAN and LAK are meta-GGAs, and HSE06 is a screened hybrid. A quadrupole coupling, as NMR sees it, is C_Q = eQV_zz/h, where V_zz is the largest principal value in size of the electric field gradient at the nucleus, with the atoms at rest and no spin. η is that tensor's asymmetry, from 0 to 1, and near 1 the sign of C_Q means little. Q is 2.85783 for ²H, −25.58 for ¹⁷O, 772 for ¹¹⁵In, 107 for ⁷¹Ga and 122 for ⁶⁷Zn, in mb (Pyykkö, Mol. Phys. 116, 1328, 2018), the last good to 8%. The cores are frozen, so their polarisation is left out. The atoms described are any H, any hydroxyl's O, the nearest metal to any H on metal and, where electrons are trapped, the nearby metal or pair of metals whose spheres gain most s electrons in r²SCAN. Beside an H, those must also match the metals that hold the electrons in our DFT code. If that leaves no O or no metal, the most changed one is added, which is that within 4 Å whose 1s level the defect moves most, up or down. In, Ga and Zn count as bonded to O within 2.65, 2.35 and 2.5 Å, and to H within 2.45, 2.2 and 2.25, and H to O within 1.3.", "film's_making": "The film is modelled by 7 cubic, periodic and stoichiometric cells of 156 atoms, with no surface and no hydrogen of their own. A learned potential cooled each from a melt, at 10 K/ps from 1,900 to 700 K, at no pressure. 1 more of this film's cells was dropped for beginning to crystallise. r²SCAN relaxed the cells to zero pressure, though a cube keeps a shear stress of about 1 GPa, and aged them: it put a vacancy (neutral, and +2) or a proton at each O, or a hydride beside each metal atom, relaxed, undid that and relaxed again, and kept any form that was over 0.04 eV lower with no O–O or metal–metal bond. A wider search can still find lower ones. A sputtered or ALD film isn't made so, and its structure may differ.", "known_errors": "Against PySCF's r²SCAN with all electrons in 11 small molecules, the gradients at In, Ga and Zn were on average 10 to 12% too small with the usual potentials, and 2 to 4% with semicore ones, which free the next s and p shells. With either they were about 4% too small at O, and 3% too large at H. In four cells of amorphous InGaZnO₄, semicore potentials raised In's by 10%, Ga's by 9% and Zn's by 4%. No value here is corrected for that. In five defects' cells with the usual potentials, a cutoff of 600 eV or four k-points moved an element's in r²SCAN by under 1% on average. No larger cell was tried, and no second code has repeated a film.", "lab_check": "Against seven measured couplings of Zn, Ga and O in crystalline oxides and hydroxides, r²SCAN's median miss was 20%, which misses our bar of 15%, LAK's 20% and HSE06's 18%. r²SCAN's were 20 to 26% too small at three Ga, 43% at the one Zn, and up to 17% too large at three O. With semicore potentials, which we tried afterwards, its median miss was 18%. We found none at In or H, or in a film.", "series": "Quadrupole couplings: added H atoms in amorphous In–Zn oxide (In:Zn = 1:2)", "cell": {"name": "cell 1, site 131", "atoms_with_no_defect": "In24 Zn48 O84", "side_Å": 12.46, "film's_density_g/cm³": 6.17}, "charge": "−1", "hydrogen_is": "H on metal", "atoms_within_4_Å_of_the_defect_or_described_below,_by_their_numbers_in_this_cell,_xyz_in_Å": "H 156: 0.00 0.00 0.00; Zn 69: -0.48 -1.18 -0.87; In 18: 1.85 1.20 0.15; O 128: 0.10 2.33 -0.33; O 90: 0.85 0.75 2.16; Zn 67: 0.97 -1.23 1.99; In 13: -0.86 1.80 1.71; O 103: 2.45 -0.77 0.66; O 82: -1.17 -1.35 2.02; O 131: 0.09 -0.32 -2.79; Zn 55: -0.17 1.74 -2.23; O 135: -2.46 -1.38 -1.06; O 94: 0.66 -2.76 -1.03; Zn 53: -2.78 -0.80 0.96; O 149: -2.69 1.15 0.98; Zn 43: -2.95 1.39 -0.92; O 148: -2.07 1.29 -2.63; O 150: 2.92 1.67 -1.60; Zn 58: -2.09 -0.67 -3.01; In 3: 2.69 -2.76 -0.19; O 109: 2.92 -1.41 -2.14", "about_this_form": ["This form came from a search for H on metal, which usually isn't the lowest at this charge: in r²SCAN a hydroxyl beside a metal–metal bond is often lower.", "The film doesn't go back once this defect is undone, so its changes include a lasting rearrangement."], "nuclei": [{"nucleus": "²H of atom 156", "is": "an H on metal", "neighbours_(and_how_many_O_each_metal_has)": "Zn at 1.55 Å (3 O), In at 2.20 Å (5 O); nearest O at 2.35 and 2.44 Å", "C_Q_MHz": {"r²SCAN": 0.079, "LAK": 0.082, "HSE06": 0.08}, "η": {"r²SCAN": 0.12, "LAK": 0.12, "HSE06": 0.13}}, {"nucleus": "¹⁷O of atom 128", "is": "the most changed O within 4 Å", "neighbours_(and_how_many_O_each_metal_has)": "Zn at 1.99 Å (4 O), Zn at 2.01 Å (4 O), In at 2.14 Å (5 O), In at 2.31 Å (6 O)", "from_the_defect_Å": 2.35, "in_the_perfect_film": "Zn at 1.96 Å (4 O), Zn at 2.00 Å (4 O), In at 2.13 Å (5 O), In at 2.23 Å (6 O)", "moved_from_there_Å": 1.45, "in_the_perfect_film_in_r²SCAN": {"C_Q_MHz": -1.79, "η": 0.39}, "C_Q_MHz": {"r²SCAN": 2.81, "LAK": 2.61, "HSE06": 2.96}, "η": {"r²SCAN": 0.4, "LAK": 0.37, "HSE06": 0.42}}, {"nucleus": "⁶⁷Zn of atom 69", "is": "the nearest metal to an H on metal", "neighbours": "O at 1.95, 1.99 and 2.18 Å; H at 1.55 Å; nearest metal Zn at 2.73 Å", "from_the_defect_Å": 1.55, "in_the_perfect_film": "O at 1.95, 1.96, 2.03 and 2.11 Å; nearest metal Zn at 2.74 Å", "moved_from_there_Å": 0.22, "in_the_perfect_film_in_r²SCAN": {"C_Q_MHz": 21.8, "η": 0.77}, "C_Q_MHz": {"r²SCAN": 28.4, "LAK": 29.1, "HSE06": 29.1}, "η": {"r²SCAN": 0.63, "LAK": 0.64, "HSE06": 0.64}}], "other_atoms_within_4_Å": {"columns": "the atom (and its neighbours), its distance from the defect in Å, C_Q in MHz in the perfect film in r²SCAN, the same here in r²SCAN, LAK and HSE06, and η here in r²SCAN", "rows": ["In 18 (5 O and 1 H, was 5 O) 2.20 -151 139 139 147 0.59", "O 90 (In2Zn2) 2.44 2.37 -2.56 -2.44 -2.67 0.88", "Zn 67 (4 O) 2.53 -17.1 15.3 15.7 15.4 0.82", "In 13 (6 O) 2.62 -302 -298 -297 -314 0.62", "O 103 (In2Zn2) 2.65 -3.50 -3.75 -3.60 -3.91 0.62", "O 82 (InZn3, was In2Zn3) 2.69 -2.65 3.65 3.55 3.74 0.84", "O 131 (In2Zn3) 2.81 2.46 2.65 2.53 2.78 0.59", "Zn 55 (4 O) 2.83 22.7 18.8 19.2 19.2 0.85", "O 135 (InZn3) 3.01 4.67 4.33 4.13 4.49 0.13", "O 94 (In3Zn) 3.02 2.43 -2.31 -2.22 -2.37 0.25", "Zn 53 (4 O) 3.05 11.7 11.2 11.5 11.5 0.59", "O 149 (InZn2, was In2Zn2) 3.08 2.93 -2.39 -2.16 -2.55 0.58", "Zn 43 (4 O) 3.39 13.3 -16.4 -16.6 -17.1 0.41", "O 148 (InZn3) 3.59 2.50 -2.89 -2.77 -3.06 0.70", "O 150 (InZn3) 3.73 -2.31 -2.26 -2.08 -2.43 0.40", "Zn 58 (5 O) 3.73 15.6 14.7 15.1 14.8 0.45", "In 3 (6 O) 3.86 -147 140 138 148 0.58", "O 109 (In3Zn) 3.88 2.83 3.52 3.33 3.67 0.26"]}, "run_times": ["r²SCAN ground state, with core levels and field gradients, in VASP, 2 runs (156 to 157 atoms): 465 to 585 s each on 16 vCPUs (AMD EPYC, Intel Xeon).", "LAK ground state, with core levels and field gradients, in VASP (157 atoms): 754 s on 16 vCPUs (Intel Xeon).", "HSE06 ground state, with core levels and field gradients, in VASP (157 atoms): 2,494 s on 16 vCPUs (AMD EPYC)."]}